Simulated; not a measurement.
{"formula": "VWO4", "space_group": "P-1", "property": "lattice thermal conductivity", "of": {"temperature_K": 300}, "method": {"name": "the phonons' Boltzmann equation with three-phonon, four-phonon and isotope scattering but none by spins, and wave-like tunnelling between branches, on forces from r²SCAN+U", "program": "The DFT code, phono3py 4.13 and FourPhonon 1.3, with our own scripts for the force constants", "known_error": "Our test against measurement left out runs that failed such a check."}, "notes": ["The forces are those of the antiferromagnetic state that was calculated, at 0 K. Heat that the spins carry is left out, and so is their scattering of phonons. That scattering would lower the lattice's part, above all where the spins are disordered. In our test at 300 K, MnF₂, MnO and MnTe, and NiO and Fe₂O₃ with a U, came out at 0.7 to 1.4 times their measured conductivities, but Cr₂O₃ at 3.4 times.", "The crystal is taken as perfectly ordered, and any mixing of its elements on one kind of site, as in a solid solution, would usually lower the conductivity, and greatly if their masses differ widely.", "Wavevectors q are in the reciprocal axes of the conventional cell.", "The values leave out spin–orbit coupling.", "The remaining notes are on the crystal's structure and ground state.", "The gap in r²SCAN+U may be too narrow, but a U on Mo or W can also open a gap in a crystal that is really a metal.", "The magnetic orders were compared without spin–orbit coupling, which is strong on W, and can change which is lowest.", "r²SCAN+U can choose the wrong magnetic order, or give one to a crystal that really has none."], "caution": "Some of these results are doubtful; see the notes after them.", "values": {"conductivity_W_per_m_K": null}, "structure": {"cell": {"a": 4.61, "b": 5.147, "c": 5.496, "alpha": 88.43, "beta": 90.14, "gamma": 89.74}, "sites": [["V", "2i", -0.0075, 0.2546, 0.1525], ["W", "2i", 0.4984, 0.7566, 0.3334], ["O", "2i", 0.2255, 0.5899, 0.1257], ["O", "2i", 0.2298, 0.0967, 0.8717], ["O", "2i", 0.2743, 0.0787, 0.3769], ["O", "2i", 0.2853, 0.5924, 0.621]], "relaxed_in": "r²SCAN+U (U = 1 eV on V and 3 eV on W)", "starting_structure": "a calculated one from the Open Quantum Materials Database"}, "ground_state": {"method": "r²SCAN+U", "program": "dft", "energy_above_hull_meV_per_atom": 35, "magnetic_order": "antiferromagnetic"}, "notes_on_the_results": {"notes": ["The conductivity isn't settled, since the fitted force constants miss the cubic forces by 28.1%, where the limit is 25%. That is a failure of the fit, which in a magnet or a metal can come of the electrons changing their state as the atoms move.", "The solution itself came to 13.6 W/(m K), as a mean over directions. That and the figures below may be far off, and count as no values. The force constants were fitted to the forces in 70 randomly displaced supercells, with Born charges found by perturbation theory with PBEsol+U, on the crystal as relaxed in that, with a U of 2.4 eV on V and 6.2 eV on W.", "By direction, the solution came to 13.2 W/(m K) along a, 15.7 along b and 12.0 along c.", "The heat capacity is 2.85 MJ/(m³ K). In displacements as large as classical thermal motion's, the cubic forces are 15% of the harmonic ones. The strongest bonds set that figure, which says little of a loosely held atom. Over all the modes, most of which carry little heat, the phonons' widths are on average 1.2% of their frequencies. Four-phonon collisions make 3% of the scattering of those that carry the heat.", "Half of the heat is carried by phonons below 70 cm⁻¹, and nine tenths below 216, in a spectrum that reaches 806. Half is carried by free paths of over 75 nm, in modes that hold 0.85% of the heat capacity. Half is carried by phonons that are faster than 3.2 km/s, and half by those that live longer than 19 ps. These medians follow whichever modes still carry the heat, so more scattering can raise them.", "By frequency, in steps of 50 cm⁻¹ from zero, the shares of the heat are 30, 40, 13, 5, 4, 2 and 2%, with 3% above 350. By branch, counted from the lowest at each wavevector, the first 6 carry 27, 28, 24, 4, 3 and 3%, and the other 30 together 12%.", "These are the 8 modes with the largest shares of the heat on this mesh of 729 wavevectors, each with its number of equivalent wavevectors, its frequency, speed and lifetime, and their joint share: branch 3 at q = (0, 1/9, 0), ×2, 51 cm⁻¹, 6.9 km/s, 48 ps, 2.7%; branch 3 at q = (1/9, 0, 0), ×2, 48 cm⁻¹, 5.9 km/s, 54 ps, 2.6%; branch 3 at q = (0, 0, 1/9), ×2, 45 cm⁻¹, 6.5 km/s, 50 ps, 2.3%; branch 2 at q = (0, 1/9, 0), ×2, 28 cm⁻¹, 4.0 km/s, 100 ps, 1.9%; branch 2 at q = (1/9, 0, 0), ×2, 33 cm⁻¹, 4.0 km/s, 75 ps, 1.6%; branch 1 at q = (0, 1/9, 1/9), ×2, 37 cm⁻¹, 3.7 km/s, 110 ps, 1.5%; branch 1 at q = (0, 1/9, 0), ×2, 22 cm⁻¹, 3.1 km/s, 130 ps, 1.5%; branch 1 at q = (0, 0, 1/9), ×2, 21 cm⁻¹, 3.1 km/s, 130 ps, 1.4%. The modes nearest Γ also stand for the longer waves that the mesh misses, so their shares, and those of the lowest frequencies, depend on the mesh.", "It would be 3% higher without four-phonon scattering, 1% higher with one isotope of each element, and the same by relaxation times. Tunnelling between modes gives 2% of it, or 0.29 W/(m K), which is left out of the shares of the heat above. Our own correction for the longest sound waves, which phono3py's mesh samples poorly, gives 14% of the conductivity. In grains of 100 nm, whose walls scatter every phonon, it is 7.69 W/(m K), or 56% as much. That includes 0.30 W/(m K) of tunnelling, which was calculated again with the walls' scattering added to the modes' widths. Of the heat in those grains, tunnelling aside, half is carried below 98 cm⁻¹ and nine tenths below 289, and the lowest three branches carry 65%. With tunnelling, the conductivity within such a grain is 7.07 W/(m K) along a, 9.21 along b and 6.79 along c.", "By the fitted force constants, the lowest optical mode at Γ is 127 cm⁻¹, moving the atoms mostly along a, with 88% of its kinetic energy on W; and the lowest mode of the waves that double the cell, at q = (0, 0, 1/2), is 75 cm⁻¹, moving the atoms mostly along b, with 82% of its kinetic energy on W and 11% on O. A mode can be low because its atoms are heavy, so these shares needn't show which atom is held most loosely.", "A separate calculation of its harmonic spectrum, by frozen waves, found no imaginary mode at its own wavevectors.", "The remaining notes are on the crystal's structure and ground state.", "The crystal lies 35 meV per atom above another structure of this formula, one built by analogy with a form of CrWO₄, in space group Cmmm.", "A U works against bonds between atoms of Mo or W, and favours moments in their place. In this crystal, atoms of Mo or W have moments, and their polyhedra share edges or faces. Not all such neighbours really bond. But if these do, their moments, their couplings and the gap may be false, and a form with shorter bonds may be more stable. An oxide may also seem much more stable than it is: of 36 with such moments, the U lowered the energy above the hull in 28, and by over 100 meV per atom in 11."]}, "run_times": {"this_property": ["Drawing of randomly displaced supercells: 3 s on 4 vCPUs (AMD EPYC).", "r²SCAN+U single point, 74 runs (spin-polarised): from 40 s (72 atoms, 8 k-points) to 3.6 min (120 atoms, 12 k-points) on 16 vCPUs (AMD EPYC), summing to 2.2 h.", "PBEsol+U single point, 4 runs (24 atoms, spin-polarised): from 14 s (24 k-points, light settings) to 66 s (40 k-points) on 4 vCPUs (Intel Xeon), summing to 2.0 min.", "PBEsol+U single point (24 atoms, 160 k-points, spin-polarised): 18 s on 16 vCPUs (AMD EPYC).", "PBEsol+U search for the lowest filling of the orbitals, 2 runs (24 atoms, 12 k-points, spin-polarised, light settings): 10 to 98 s each on 4 vCPUs.", "PBEsol+U relaxation (24 atoms, 40 k-points, spin-polarised, 8 steps): 24 s on 16 vCPUs (AMD EPYC).", "PBEsol+U single point with band energies, 2 runs (24 atoms, 160 k-points, spin-polarised): 21 s (bands at 23 k-points) and 23 s (bands at 101 k-points) on 16 vCPUs (AMD EPYC).", "PBEsol+U DFPT permittivity and Born charges with their ground state (24 atoms, 96 k-points, further k-points of its own for the field's response, spin-polarised): 93 s on 16 vCPUs (AMD EPYC).", "phono3py and FourPhonon, phonon Boltzmann transport with three-phonon scattering and randomly sampled four-phonon processes, after a fit of force constants to given forces (12 atoms, 729 three-phonon q-points): 9.5 min on 16 vCPUs (AMD EPYC).", "Together these used 39 vCPU-hours."]}}